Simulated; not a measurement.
{"formula": "VS", "space_group": "P-6m2", "property": "optical response and colour of a metal", "method": {"name": "r²SCAN", "program": "dft", "known_error": "In our tests on 21 metals, its reflectance near 633 nm missed the measured one by 4 percentage points in the median, but by 19 to 28 in copper, TiN and AuAl₂, and in an earlier test by 38 in VN."}, "notes": ["The spectrum is that of independent particles, without local fields or spin–orbit coupling. The free electrons' damping isn't calculated, but taken as 0.1 eV. The transitions between bands are smeared by 0.1 eV, and their lifetimes, which would smooth peaks and dips, are left out.", "A reflectance is a flat surface's at normal incidence, and the colour is that of its mirror reflection in daylight. They and ε are means over polarisations. The film is free-standing and has that mean ε, and the sunlight is AM1.5G. The sphere is far smaller than the wavelength, and a value for a range is a mean over photon energy.", "These are the figures of the magnetic order that is given, and can change much with that order. The plasma energy and colour can be far off if the moments are false. Its magnetic order, with its orbitals, has less symmetry than the structure, and so adds to any difference between polarisations. Domains, or warmth, would average that part out.", "The lowest plasmon is taken as the first energy at which ε₁ rises through zero with an ε₂ under 2, or under 5 if that zero is sharp. The strongest peak of energy loss can lie far higher. Over 8 eV ε₁ often grazes zero, so the plasmon can be many eV wide, and another zero could have counted. Its energy hasn't been tested against measurement.", "The remaining notes are on the crystal's structure and ground state.", "Without a U, r²SCAN can turn an insulating sulfide or selenide with moments into a metal, as r²SCAN did GaV₄S₈ in our tests, though most such metals had no gap in HSE06 either."], "caution": "The crystal's structure or ground state is in some doubt; see the notes after the results.", "structure": {"cell": {"a": 3.154, "c": 3.081}, "sites": [["V", "1a", 0, 0, 0], ["S", "1d", "1/3", "2/3", 0.5]], "relaxed_in": "r²SCAN", "starting_structure": "a calculated one from the Open Quantum Materials Database"}, "values": {"unscreened_plasma_energy_of_free_electrons_eV": 3.9, "polarisation_of_plasmon_and_onset": "along c", "lowest_plasmon_eV": 22.72, "interband_onset_eV": null, "reflectance_percent": {"450 nm": 57, "550 nm": 49, "633 nm": 51, "650 nm": 51}, "permittivity_at_633_nm": {"ε1": 6.7, "ε2": 21}, "interband_ε2": {"0.5 eV": 37, "0.75 eV": 33, "1 eV": 31, "1.25 eV": 18, "1.5 eV": 17, "2 eV": 20, "3 eV": 18, "5 eV": 7.7}, "colour_CIELAB": {"L*": 76, "a*": 2, "b*": -5, "C*": 5}, "sunlight_absorbed_by_an_opaque_piece_percent": 47, "daylight_through_a_10_nm_film_percent": 21, "width_of_hyperbolic_range_eV": null, "absorption_of_a_small_sphere_in_water_um2_per_um3": {"400 to 700 nm": 12, "700 to 1350 nm": 5.5}, "mean_interband_ε2_from_800_to_2500_nm": 27}, "ground_state": {"method": "r²SCAN", "program": "dft", "energy_above_hull_meV_per_atom": 312, "magnetic_order": "antiferromagnetic"}, "notes_on_the_results": {"notes": ["The free electrons' plasma energy is 3.90 eV (3.5 across c and 4.6 along c). The plasmon is given for light polarised along c, where the crystal conducts best. That polarisation's ε₁ first rises through zero at 1.22 eV, but with an ε₂ of 16 that is too damped to count as a plasmon. The lowest zero that is sharp, or has little loss, is the plasmon at 22.72 eV.", "Up to 8 eV, the mean ε₂ of the transitions between bands has local peaks of 37 at 0.6 eV, 24 at 2.6 eV, 9.9 at 4.2 eV and 9.1 at 5.6 eV. For light polarised along c, the ε₂ of the transitions between bands is already over 1 at 0.3 eV, the lowest energy that is looked at, so no onset is given. A clear window, in which it stays under 1 just above the plasmon, is looked for only where the plasmon lies under 5 eV.", "At 633 nm, depending on the polarisation, the reflectance runs from 49 to 52%, a contrast of 3 points.", "Between 0.5 and 5 eV, a small sphere of it in water absorbs with its most prominent peak at 3.84 eV, where its cross-section for each volume is 49 μm² per μm³ and ε is −3.4 + 5.1i for the polarisation that absorbs most. The sphere's plasmon needs ε₁ near −3.5 and a small ε₂.", "From 6.20 eV to 7.40 eV, ε₁ is negative for one polarisation and positive for another, and that is the widest of several such stretches. But to count as hyperbolic it has to be larger in size than ε₂ in both, and no such range is 0.05 eV wide. Within that stretch it comes nearest at 6.55 eV, where ε is −0.32 + 8.1i across c and 0.46 + 7.7i along c.", "The order of its spins splits polarisations that the structure makes alike, so its contrast between polarisations and any hyperbolic range may owe something to that order, and aren't given as values.", "The remaining notes are on the crystal's structure and ground state.", "The crystal lies 312 meV per atom above another structure of this formula, one from the Materials Project in space group P6_3/mmc.", "Another structure of this formula, one from the Materials Project in space group Cmcm, lies 312 meV per atom below the crystal.", "DFT often gives a metal weak moments that the real one lacks, so this one's may not be real.", "In its magnetic order, a distortion strains the crystal by up to 0.6%, which is averaged out in the structure that is given."]}, "run_times": {"this_property": ["r²SCAN single point with independent-particle optics (4 atoms, 4,752 k-points, 49 bands, k·p interpolation between the k-points, spin-polarised): 54 s on 16 vCPUs (AMD EPYC)."]}}